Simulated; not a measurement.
{"series": "Capture at the (+1/0) level of defects on a site of Ga in zinc-blende GaAs", "what_changes": "the atom that is put in", "about": "These values are gathered from the members' own records, and the series may have further members that aren't given here. A pair of members is compared in the methods that have both. The methods disagree on it if two put it in opposite orders, each by more than any stated margin, and it's otherwise too close to tell if one is within that margin. Signs are counted likewise. A percentage is null where the mean size is within the margin. Agreement between methods doesn't show that they're right.", "quantities": [{"quantity": "the level above the valence band, in eV", "methods_and_checks": ["DFT, in supercells of 120 to 224 sites, with the screened hybrid HSE06, r²SCAN with 1/ε∞ of exact exchange (DD-r²SCAN), the middle-range hybrid HISS and plain r²SCAN. Each has its own band edges and its own curves, along the line between the two charges' minima. A small v is a vacancy. HSE06's levels passed their lab check, missing 55 measured ones, mostly in Si, Ge and GaN, by 0.13 eV on average (10% of the gap), while HISS's and r²SCAN's failed it. HSE06's differences within a host missed by 0.14 eV, nearly their own mean size, its only three in oxides were about 0.4 eV too shallow, and no gate oxide or silicon nitride was checked."], "members": [{"member": "P_Ga", "note": "Its own record has further notes. The search for starts, in HSE06 or r²SCAN, met a state well under its own lowest P_Ga(0), at this charge or another, in which the host had rearranged further or another defect had formed. That state wasn't taken as a start.", "DD-r²SCAN": 0.97, "HISS": 1.23, "r²SCAN": 0.73}, {"member": "Ti_Ga", "DD-r²SCAN": 0.41}, {"member": "Cr_Ga", "note": "Its own record has further notes.", "HISS": 0.02}, {"member": "As_Ga", "note": "Its own record has further notes.", "HSE06": 0.84, "HISS": 1.05, "r²SCAN": 0.59}, {"member": "Zr_Ga", "HSE06": 1.03, "DD-r²SCAN": 1.04, "HISS": 1.11, "r²SCAN": 0.88}, {"member": "Nb_Ga"}, {"member": "Mo_Ga", "note": "Its own record has further notes.", "DD-r²SCAN": 0.88, "HISS": 0.91, "r²SCAN": 0.69}, {"member": "Tc_Ga", "HISS": 0.21, "r²SCAN": 0.04}, {"member": "Ru_Ga"}, {"member": "Rh_Ga", "note": "Its own record has further notes.", "DD-r²SCAN": 0.41, "r²SCAN": 0.32}, {"member": "Pd_Ga", "note": "Its own record has further notes."}, {"member": "Sb_Ga", "HSE06": 1.11, "HISS": 1.35, "r²SCAN": 0.86}, {"member": "Hf_Ga", "note": "It's outside the gap in r²SCAN.", "HISS": 1.42, "r²SCAN": 1.08}, {"member": "Ta_Ga", "HSE06": 0.56}, {"member": "W_Ga", "note": "Its own record has further notes.", "HSE06": 0.92, "DD-r²SCAN": 0.97, "HISS": 1.07}, {"member": "Re_Ga", "HSE06": 0.27}, {"member": "Os_Ga"}, {"member": "Ir_Ga", "note": "Its own record has further notes.", "r²SCAN": 0.43}, {"member": "Pt_Ga", "note": "Its own record has further notes.", "DD-r²SCAN": 0.23}, {"member": "Au_Ga", "note": "Its own record has further notes. It's outside the gap in HSE06, DD-r²SCAN and r²SCAN.", "HSE06": -0.04, "DD-r²SCAN": 0.0, "HISS": 0.03}, {"member": "Bi_Ga", "HSE06": 0.77, "HISS": 0.97}]}, {"quantity": "the mean of the two charges' relaxation energies, in eV", "methods_and_checks": ["DFT, in supercells of 120 to 224 sites, with the screened hybrid HSE06, r²SCAN with 1/ε∞ of exact exchange (DD-r²SCAN), the middle-range hybrid HISS and plain r²SCAN. Each has its own band edges and its own curves, along the line between the two charges' minima. A small v is a vacancy. These missed their lab check: 20 in HSE06, mostly in GaN, were too large by 0.17 eV on average (53% of their mean), as an offset and not a factor, though changes within a host were good to 28%."], "members": [{"member": "P_Ga", "note": "Its own record has further notes."}, {"member": "Ti_Ga"}, {"member": "Cr_Ga", "note": "Its own record has further notes."}, {"member": "As_Ga", "note": "Its own record has further notes."}, {"member": "Zr_Ga"}, {"member": "Nb_Ga"}, {"member": "Mo_Ga", "note": "Its own record has further notes."}, {"member": "Tc_Ga"}, {"member": "Ru_Ga"}, {"member": "Rh_Ga", "note": "Its own record has further notes."}, {"member": "Pd_Ga", "note": "Its own record has further notes."}, {"member": "Sb_Ga"}, {"member": "Hf_Ga"}, {"member": "Ta_Ga"}, {"member": "W_Ga", "note": "Its own record has further notes."}, {"member": "Re_Ga"}, {"member": "Os_Ga"}, {"member": "Ir_Ga", "note": "Its own record has further notes."}, {"member": "Pt_Ga", "note": "Its own record has further notes."}, {"member": "Au_Ga", "note": "Its own record has further notes. r²SCAN's rests on an extended curve."}, {"member": "Bi_Ga"}]}, {"quantity": "the classical barrier to capturing an electron, in eV, where the level is in the gap and the curves give one under 2.5", "methods_and_checks": ["DFT, in supercells of 120 to 224 sites, with the screened hybrid HSE06, r²SCAN with 1/ε∞ of exact exchange (DD-r²SCAN), the middle-range hybrid HISS and plain r²SCAN. Each has its own band edges and its own curves, along the line between the two charges' minima. A small v is a vacancy. These missed their lab check: half of 16 in HSE06 were 0.12 to 2.3 eV where the measured activation energy is under 0.09, so a high one doesn't show that the real capture is slow."], "members": [{"member": "P_Ga", "note": "Its own record has further notes. HISS's rests on an extended curve.", "r²SCAN": 0.03}, {"member": "Ti_Ga"}, {"member": "Cr_Ga", "note": "Its own record has further notes. HSE06's, DD-r²SCAN's and r²SCAN's rest on an extended curve."}, {"member": "As_Ga", "note": "Its own record has further notes."}, {"member": "Zr_Ga", "note": "HISS's and r²SCAN's rest on an extended curve.", "r²SCAN": 0.0}, {"member": "Nb_Ga"}, {"member": "Mo_Ga", "note": "Its own record has further notes."}, {"member": "Tc_Ga", "note": "HSE06's is over 2.5."}, {"member": "Ru_Ga", "note": "HSE06's, DD-r²SCAN's, HISS's and r²SCAN's rest on an extended curve."}, {"member": "Rh_Ga", "note": "Its own record has further notes. HSE06's, DD-r²SCAN's, HISS's and r²SCAN's rest on an extended curve."}, {"member": "Pd_Ga", "note": "Its own record has further notes. HSE06's is over 2.5. r²SCAN's rests on an extended curve."}, {"member": "Sb_Ga", "HSE06": 0.03, "DD-r²SCAN": 0.03, "r²SCAN": 0.0}, {"member": "Hf_Ga", "HSE06": 0.0, "DD-r²SCAN": 0.0}, {"member": "Ta_Ga"}, {"member": "W_Ga", "note": "Its own record has further notes. HSE06's, HISS's and r²SCAN's rest on an extended curve."}, {"member": "Re_Ga", "note": "HSE06's is over 2.5."}, {"member": "Os_Ga", "note": "HSE06's, DD-r²SCAN's, HISS's and r²SCAN's rest on an extended curve."}, {"member": "Ir_Ga", "note": "Its own record has further notes. HSE06's, DD-r²SCAN's, HISS's and r²SCAN's rest on an extended curve."}, {"member": "Pt_Ga", "note": "Its own record has further notes."}, {"member": "Au_Ga", "note": "Its own record has further notes."}, {"member": "Bi_Ga"}]}, {"quantity": "the classical barrier to capturing a hole, in eV, where the level is in the gap and the curves give one under 2.5", "methods_and_checks": ["DFT, in supercells of 120 to 224 sites, with the screened hybrid HSE06, r²SCAN with 1/ε∞ of exact exchange (DD-r²SCAN), the middle-range hybrid HISS and plain r²SCAN. Each has its own band edges and its own curves, along the line between the two charges' minima. A small v is a vacancy. These missed their lab check: half of 16 in HSE06 were 0.12 to 2.3 eV where the measured activation energy is under 0.09, so a high one doesn't show that the real capture is slow."], "members": [{"member": "P_Ga", "note": "Its own record has further notes."}, {"member": "Ti_Ga", "HISS": 0.01}, {"member": "Cr_Ga", "note": "Its own record has further notes.", "HSE06": 0.01, "DD-r²SCAN": 0.0, "HISS": 0.02, "r²SCAN": 0.0}, {"member": "As_Ga", "note": "Its own record has further notes."}, {"member": "Zr_Ga", "note": "HSE06's is over 2.5."}, {"member": "Nb_Ga", "HISS": 0.04, "r²SCAN": 0.0}, {"member": "Mo_Ga", "note": "Its own record has further notes."}, {"member": "Tc_Ga", "HSE06": 0.01, "r²SCAN": 0.0}, {"member": "Ru_Ga"}, {"member": "Rh_Ga", "note": "Its own record has further notes. HSE06's, DD-r²SCAN's, HISS's and r²SCAN's rest on an extended curve."}, {"member": "Pd_Ga", "note": "Its own record has further notes. HSE06's, DD-r²SCAN's and r²SCAN's rest on an extended curve.", "HSE06": 0.0, "DD-r²SCAN": 0.03, "HISS": 0.0, "r²SCAN": 0.0}, {"member": "Sb_Ga"}, {"member": "Hf_Ga", "note": "HSE06's is over 2.5."}, {"member": "Ta_Ga", "note": "HSE06's, DD-r²SCAN's and r²SCAN's rest on an extended curve."}, {"member": "W_Ga", "note": "Its own record has further notes. HSE06's is over 2.5."}, {"member": "Re_Ga", "note": "DD-r²SCAN's, HISS's and r²SCAN's rest on an extended curve.", "r²SCAN": 0.02}, {"member": "Os_Ga"}, {"member": "Ir_Ga", "note": "Its own record has further notes. HSE06's, DD-r²SCAN's, HISS's and r²SCAN's rest on an extended curve."}, {"member": "Pt_Ga", "note": "Its own record has further notes. HSE06's, DD-r²SCAN's, HISS's and r²SCAN's rest on an extended curve.", "HSE06": 0.04, "HISS": 0.02, "r²SCAN": 0.03}, {"member": "Au_Ga", "note": "Its own record has further notes.", "HISS": 0.02}, {"member": "Bi_Ga"}]}]}